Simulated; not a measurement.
{"formula": "Sc4Mg5Hf", "space_group": "P4/mmm", "property": "relaxed structure and formation energy", "method": {"name": "r²SCAN", "program": "dft", "known_error": "On alloys and other crystals with few anions or none in our tests, it missed measured formation enthalpies by 0.05 eV per atom and volumes by 1.5% on average. Its competing phases and elements may have used any of our builds. Put on one zero, their energies agreed within 0.13 meV per atom in nine of ten, but about one magnetic run in fifty ended in another state."}, "notes": ["A learned potential took the relaxation's first steps, and DFT finished it. No distortion of lower symmetry was looked for, except any that an order of spins or orbitals brings, so the crystal may be unstable against one.", "The values with spin–orbit coupling rest on a further run, with no atom moved and the spins started along c. All the others leave it out.", "The hull is built from a list of measured and predicted phases of these elements, in the same method. Most of those were relaxed by a learned potential and then loosely by DFT, which in a few left the potential's cell as it was.", "In our tests the cohesive energies of 22 transition metals missed by 0.4 eV per atom on average, and a compound carries its elements' errors in proportion.", "The states at the Fermi level are averaged over about 0.1 eV.", "A label such as Sc1 counts that element's sites, in the structure's order.", "The formation energy is relative to hcp Sc (ferromagnetic in r²SCAN, unlike the real metal; the moments lower that metal by about 40 meV per Sc atom), hcp Mg and hcp Hf.", "Our list of phases has no other structure of this formula, so none was compared."], "caution": "Some of these results are doubtful; see the notes after them.", "structure": {"cell": {"a": 3.54, "c": 18.166}, "sites": [["Sc", "2g", 0, 0, 0.1016], ["Sc", "2g", 0, 0, 0.3064], ["Mg", "1c", 0.5, 0.5, 0], ["Mg", "2h", 0.5, 0.5, 0.2039], ["Mg", "2h", 0.5, 0.5, 0.4046], ["Hf", "1b", 0, 0, 0.5]], "relaxed_in": "r²SCAN", "before_relaxation": {"source": "a calculated one from the Alexandria database", "space_group": "P4/mmm", "cell": {"a": 3.547, "c": 18.101}, "sites": [["Sc", "2g", 0, 0, 0.1009], ["Sc", "2g", 0, 0, 0.3061], ["Mg", "1c", 0.5, 0.5, 0], ["Mg", "2h", 0.5, 0.5, 0.2034], ["Mg", "2h", 0.5, 0.5, 0.4039], ["Hf", "1b", 0, 0, 0.5]]}}, "values": {"formation_energy_eV_per_atom": 0.013, "energy_above_hull_meV_per_atom": 47, "cohesive_energy_eV_per_atom": 3.09, "band_gap_eV": 0.0, "states_at_fermi_level_per_eV_per_atom": 0.91, "unenhanced_sommerfeld_coefficient_mJ_per_K2_per_mol_of_atoms": 2.15, "density_g_per_cm3": 3.5, "volume_Å3_per_atom": 22.77, "magnetic_order": "antiferromagnetic", "kind_of_order_is_decided_in_this_method": false, "net_moment_μB_per_formula_unit": 0.0, "formation_energy_with_spin_orbit_eV_per_atom": 0.013, "band_gap_with_spin_orbit_eV": 0.0, "states_at_fermi_level_with_spin_orbit_per_eV_per_atom": 0.91, "dimensions_of_bonding": 3, "is_polar": false, "nearest_neighbours_Å": {"Mg–Hf": 3.04, "Sc–Mg": 3.07}, "neighbours": {"Sc1": "8 Mg (4 at 3.11 and 4 at 3.12 Å) and 6 Sc (4 at 3.54, 1 at 3.69 and 1 at 3.72 Å)", "Sc2": "8 Mg (4 at 3.07 and 4 at 3.12 Å), 1 Hf at 3.52 Å and 4 Sc at 3.54 Å", "Mg1": "8 Sc at 3.11 Å and 4 Mg at 3.54 Å", "Mg2": "8 Sc at 3.12 Å and 6 Mg (4 at 3.54, 1 at 3.64 and 1 at 3.70 Å)", "Mg3": "4 Hf at 3.04 Å, 4 Sc at 3.07 Å and 6 Mg (1 at 3.47, 4 at 3.54 and 1 at 3.64 Å)", "Hf": "8 Mg at 3.04 Å, 2 Sc at 3.52 Å and 4 Hf at 3.54 Å"}, "lowest_mixture_of_other_formulas": [{"formula": "ScMg", "space_group": "Pm-3m", "share_of_atoms": 0.68, "formation_energy_eV_per_atom": -0.039, "structure_is_from": "the Materials Project"}, {"formula": "ScMg3", "space_group": "P6_3/mmc", "share_of_atoms": 0.213, "formation_energy_eV_per_atom": -0.033, "structure_is_from": "the Materials Project"}, {"formula": "ScHf15", "space_group": "P-6m2", "share_of_atoms": 0.107, "formation_energy_eV_per_atom": -0.004, "structure_is_by_analogy": true}], "energy_above_that_mixture_meV_per_atom": 47}, "notes_on_the_results": {"notes": ["The magnetic order is undecided, since the lowest states are too close to rank with confidence. DFT often gives a metal weak moments that the real one lacks, so this one's may not be real."]}, "run_times": {"relaxation_and_ground_state": ["The learned potential PET-MAD, first guess at the structure, which DFT may not use (10 atoms): 11 s on 4 vCPUs (AMD EPYC).", "r²SCAN single point, 9 runs (10 atoms): from 10 s (144 k-points, light settings) to 32 s (144 k-points, spin-polarised, light settings) on 4 vCPUs, summing to 3.6 min.", "r²SCAN single point, 5 runs (spin-polarised): from 9 s (20 atoms, 81 k-points, light settings) to 24 s (20 atoms, 72 k-points, light settings) on 16 vCPUs (AMD EPYC), summing to 74 s.", "r²SCAN relaxation, 2 runs (10 atoms, 5 steps): 16 s (392 k-points) and 32 s (256 k-points, spin-polarised) on 16 vCPUs (AMD EPYC).", "r²SCAN single point with band energies (10 atoms, 392 k-points, bands at 124 k-points, spin-polarised): 32 s on 16 vCPUs (AMD EPYC).", "r²SCAN single point with density of states (10 atoms, 98 k-points, 784-point k-mesh for the density of states, spin-polarised): 24 s on 16 vCPUs (AMD EPYC).", "r²SCAN+SOC single point with density of states (10 atoms, 98 k-points, 784-point k-mesh for the density of states): 48 s on 16 vCPUs (AMD EPYC).", "Together these used 75 vCPU-minutes."]}}